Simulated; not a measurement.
{"formula": "NaAuThTe3", "space_group": "Cmcm", "property": "orbital make-up of the electronic states", "method": {"name": "r²SCAN+rVV10, with Löwdin's projections of the states", "program": "our DFT code", "known_error": "In our tests on 61 crystals, our DFT code and VASP agreed within 0.05 eV on a centre and 1 point on a share nine times in ten, but another choice of orbitals often changes a share by 10 to 60% of itself, and typically moves a centre by 0.1 eV, or by 0.3 for an early metal's d and 0.7 for a metal's p."}, "notes": ["Our DFT code projects the states on free atoms' orbitals, made orthogonal by Löwdin's method, and our own script averages over energy, so counts and shares are approximate.", "A shell's centre is the mean energy of the middle 80% of its filled states, over all its element's atoms, and its marks are the means around their 10% and 90% points. Its count includes its share of the bonds, so a formally empty shell has one too.", "Energies are from the valence-band top, and states are counted down to −12 eV, or −17 for Th 6d, Te 5s and Te 5p. A shell may have gaps between its marks, so its centre is a mean and needn't be a level. Weight in a distant band can pull a mark far out, and the centre too.", "The shares of the highest filled and the lowest empty state are means over any states that are degenerate with them. Those within 0.3 eV can differ, since a flatter band nearby can outweigh that state.", "In reality the 5f states of Th are much changed by spin–orbit coupling and by correlation, which are left out, so their figures are only a rough guide.", "The rest of the states lies in shells that aren't named, such as most elements' outer s, or in no orbital, as between the atoms. Most metals' empty p shells aren't projected on, so their neighbours' counts and shares take in part of that weight.", "The d shell of Th is wide enough to take in part of the neighbours' states, so its weight in the filled states can be too high.", "The f shell of Th is empty in the free atom, so its count is mixed in from other states, and its weight in the filled states depends much on the projection.", "r²SCAN puts the empty f levels of Th too low, so their share of the lowest empty states can be too high.", "The remaining notes are on the crystal's structure and ground state.", "Without spin–orbit coupling, a narrow gap in r²SCAN+rVV10 of a compound of Sb, Te, Hg or Tl can be too wide as well as too narrow.", "With spin–orbit coupling a gap in r²SCAN+rVV10 is usually too narrow, so it needn't be nearer the real one than the gap without."], "values": {"filled_shells": {"Au 5d": {"electrons_per_atom": 9.7, "centre_eV": -4.2, "lower_mark_eV": -4.9, "upper_mark_eV": -1.9}, "Th 6d": {"electrons_per_atom": 2.5, "centre_eV": null, "lower_mark_eV": null, "upper_mark_eV": -1.1}, "Th 5f": {"electrons_per_atom": 0.6, "centre_eV": -1.39, "lower_mark_eV": -4.5, "upper_mark_eV": -0.5}, "Te 5s": {"electrons_per_atom": 1.8, "centre_eV": -10.92, "lower_mark_eV": -11.4, "upper_mark_eV": -8.1}, "Te 5p": {"electrons_per_atom": 4.5, "centre_eV": -2.38, "lower_mark_eV": -4.7, "upper_mark_eV": -0.8}}, "shares_within_0.3_eV_of_the_valence_band_top_percent": {"Te 5p": 66, "Au 5d": 16, "Th 5f": 12, "Th 6d": 3, "the rest": 3}, "shares_within_0.3_eV_of_the_conduction_band_bottom_percent": {"Th 6d": 70, "Te 5p": 12, "Th 5f": 7, "Au 5d": 2, "Te 5s": 1, "the rest": 9}, "shares_of_the_highest_filled_state_percent": {"Te 5p": 68, "Au 5d": 17, "Th 5f": 14, "the rest": 2}, "shares_of_the_lowest_empty_state_percent": {"Th 6d": 66, "Te 5p": 13, "Te 5s": 2, "Au 5d": 1, "the rest": 18}}, "structure": {"cell": {"a": 4.361, "b": 14.803, "c": 11.414}, "sites": [["Na", "4c", 0, 0.2296, 0.25], ["Au", "4c", 0, 0.5262, 0.25], ["Th", "4a", 0, 0, 0], ["Te", "4c", 0, 0.9068, 0.25], ["Te", "8f", 0, 0.3556, 0.5631]], "relaxed_in": "r²SCAN+rVV10", "starting_structure": "a calculated one from the Open Quantum Materials Database"}, "ground_state": {"method": "r²SCAN+rVV10", "program": "our DFT code", "energy_above_hull_meV_per_atom": 15, "magnetic_order": "none"}, "notes_on_the_results": {"notes": ["Part of Th 6d lies far down, among the s bands, which pull its lower mark down to −9.5 eV, and can pull its centre too, which comes out at −3.19 eV, so neither is given as a value.", "These states are calculated without spin–orbit coupling, which would split Au 5d, Te 5p, Th 5f and Th 6d."]}, "run_times": {"this_property": ["Our DFT code, r²SCAN+rVV10 single point with density of states (12 atoms, 108 k-points, 845-point k-mesh for the density of states): 64 s on 16 vCPUs (Intel Xeon)."]}}